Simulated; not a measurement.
{"property": "capture of carriers at a defect's level", "host": "diamond", "formula": "C", "space_group": "Fd-3m", "defect": "Cl on a site of C", "symbol": "Cl_C", "level": "(-1/-2)", "series": ["Capture at the levels of Cl_C in diamond", "Capture at the (-1/-2) level of Cl_C in diamond, alone and with a neighbouring defect", "Capture at the (-1/-2) level of defects on a site of C in diamond", "Capture at the (-1/-2) level of Cl on a group-IV site, in several hosts"], "method": "Every value is calculated by DFT, and not measured, in our plane-wave PAW DFT code. Each is under its method's name: the screened hybrid HSE06; DD-r²SCAN, which is r²SCAN with a share of 1/ε∞ = 0.173 of unscreened exact exchange; the middle-range hybrid HISS; or plain r²SCAN, whose gap is too narrow. The cell has 216 sites, on r²SCAN's lattice, with a shifted 2×2×2 k-mesh and smooth cutoffs centred on 390 eV (HSE06, DD-r²SCAN, HISS and r²SCAN). Each charge's start came from a search of many sites, shapes and spins in r²SCAN and HSE06. HSE06 relaxed those starts. To find two states that a downhill path joins, one charge's structure is then given the other charge and relaxed. Each method relaxed both states at those spins, and followed each along the line through the minima, with closed shells kept unpolarised. Lower electronic states were searched for at both minima's structures, and not at the other points. The points take a looser SCF tolerance than the default, which moved a test's energy by under 0.2 meV. Where the carrier leaves its orbital on the defect, the difference of the two curves is extended as a straight line. Levels have Kumagai and Oba's correction (Phys. Rev. B 89, 195205), and count from that method's own band edges. Cross-sections follow Alkauskas, Yan and Van de Walle (Phys. Rev. B 90, 075202), on each method's anharmonic curves. All take HSE06's electron–phonon coupling with the bands within 26 meV of the edge, uncorrected for the cell's charge, and a point charge's Sommerfeld factor at HSE06's harmonic mean mass. That analysis is by our own code. There is no spin–orbit coupling, dispersion term, vibrational entropy or narrowing of the gap by vibrations.", "lab_check": {"result": "This kind missed most of the marks that were set before it was compared with measurements. Only its levels passed. The figures are HSE06's, mostly for Si, Ge and GaN, and no gate oxide or silicon nitride was checked.", "levels": "Passed in HSE06 and DD-r²SCAN, and missed in the other two. 55 of 57 were found, and missed by 0.13 eV on average (10% of the gap), and by up to 0.67. DD-r²SCAN's missed by 0.13, HISS's by 0.18 and r²SCAN's by 0.28. Differences within a host missed by 0.14 eV, which is 90% of their mean size, though those over 0.2 eV had the right sign in 93% of pairs. The only three in oxides (Ga₂O₃ and ZnO) were all about 0.4 eV too shallow (34 to 71% of their depth). HSE06's gaps of GaN and AlN are 8% too narrow, and the other hybrids' 5 to 16% too wide. Oxides' gaps may be further off.", "relaxation_energies": "Missed. 20 were too large by 0.17 eV on average (53% of the measured mean), as an offset and not a factor, and the other hybrids' were larger still. In GaN about 0.07 eV of that comes from how the measured ones are defined. Changes within a host were good to 28%, and those over 0.1 eV had the right sign in 96% of pairs. Ten phonon energies were 37% too low, largely as they leave out the ions beyond the cell.", "light": "Missed. All 16 energies were too low, by 0.45 eV on average (17%; DD-r²SCAN's missed by 12% and HISS's by 11%) and by up to 1.3 in ZnO, though changes over 0.2 eV within a host all had the right sign. Ten widths in GaN were within 11% on average, but their order was unreliable.", "cross_sections": "Missed badly. 30 of 44 got a value. The 16 that release under three times their relaxation energy were off by a median factor of 10, and by up to 10⁵. The other 14 were off by a median factor of about 6,000, and by up to 10¹⁰ or more, nearly all too low, as were all 7 at attractive centres.", "barriers": "Missed. The cross-sections' own had a value for only 11, which missed by 0.02 eV on average, or as much as their size. Of the 16 classical barriers on the curves, 8 were under 0.1 eV, and the rest were 0.12 to 2.3 eV. So a high barrier or a small cross-section here doesn't show that the real capture is slow."}, "known_error": "A random sample, of 69 levels of 25 defects, was repeated in HSE06 in a cell about twice as large, at one k-point. In gaps over 2 eV the levels moved by 0.3% of the gap on average, the relaxation energies by 1.5% of their mean and the barriers by 5% of theirs. In narrower gaps those were 1.3%, 7% and 27%, the last mostly in a few cases. Cross-sections typically moved under twofold, but at worst by over 10⁵ (in Ge). By the later, fuller set of those repeats, about one in nine distances between the minima, and one in seven Huang–Rhys factors, moved by 10% or more. Searching 26 crossings in all coordinates changed their barriers by about 20% of their mean, and lowered 5 by over 0.1 eV. In a small cell, VASP's HSE06 repeated 172 sums of the two relaxation energies to 0.3% of their mean in the wider gaps, and to 0.5% in the narrower. In one more it ended in another electronic state, and was 55% higher. A barrier that rests on an extended curve is rough. Searching 47 defects again, with three times the random moves, found a state that was over 0.1 eV lower at 5 of their 154 stable charges (3%), all in oxides.", "definitions": "Q is the mass-weighted distance along the straight line from the higher charge's minimum (x = 0) to the lower's (x = 1). A charge's relaxation energy is its energy at the other's structure above its own minimum. Its phonon energy is from the cell's curvature along Q about that minimum, and its Huang–Rhys factor counts the phonons in its relaxation. A barrier on the curves is the least classical energy at which the two states meet, with the carrier at its band's edge. Tunnelling or a crossing off the line can make a real activation energy far lower, and a repulsive centre's field adds to it. Marcus's is (released − λ)²/4λ, for the mean relaxation energy λ, where the two are within twofold. A capture is inverted if it releases more than the final charge's relaxation energy. Light's energies are vertical ones, between the level and that band's edge. They're given where they lie in the gap and both charges keep the carrier on the defect, and don't show that it glows. A width is at half height, for a Gaussian. It takes one vibration along the line for all those in the cell, and so is narrower than they would give wherever soft and stiff ones both take part. A cross-section is for direct capture by many phonons alone, into one final structure, and is the coefficient over √(3kT/m), with the density-of-states mass. It leaves out capture through excited or hydrogen-like states, other vibrations, Auger capture and light, so a real one can be far larger. The carrier is taken to be in its band, though many oxides trap holes by themselves. A host's atom between the sites, with an empty site beside it, has sometimes just swung aside by about 1 Å, with its bonds whole. A small v is a vacancy.", "notes_with_values_in_HSE06_unless_they_name_another_method": ["Some of these results are doubtful; see the notes after them."], "band_gap_eV": {"HSE06": 5.29, "DD-r²SCAN": 5.59, "HISS": 6.02, "r²SCAN": 4.36}, "level_above_valence_band_eV": {"HSE06": 5.23, "DD-r²SCAN": 5.46, "HISS": 5.83, "r²SCAN": 4.62}, "distance_between_the_minima_u½Å": {"HSE06": 0.53, "DD-r²SCAN": 0.53, "HISS": 0.56, "r²SCAN": 0.48}, "longest_move_of_an_atom_Å": {"HSE06": 0.07, "DD-r²SCAN": 0.06, "HISS": 0.07, "r²SCAN": 0.06}, "states": [{"charge": -1, "net_spin_μB": 2, "structure_in_HSE06": "One Cl lies 0.42 Å from a 4-fold site of C, with 4 C at 1.73 to 2.08 Å.", "relaxation_energy_eV": {"HSE06": 0.18, "DD-r²SCAN": 0.18, "HISS": 0.2, "r²SCAN": 0.15}, "phonon_energy_meV": {"HSE06": 73, "DD-r²SCAN": 74, "HISS": 74, "r²SCAN": 74}, "Huang_Rhys_factor": {"HSE06": 2.4, "DD-r²SCAN": 2.4, "HISS": 2.7, "r²SCAN": 2.0}}, {"charge": -2, "net_spin_μB": 1, "structure_in_HSE06": "One Cl lies 0.47 Å from a 4-fold site of C, with 4 C at 1.72 to 2.21 Å.", "relaxation_energy_eV": {"HSE06": 0.18, "DD-r²SCAN": 0.19, "HISS": 0.23, "r²SCAN": 0.12}, "phonon_energy_meV": {"HSE06": 76, "DD-r²SCAN": 77, "HISS": 78, "r²SCAN": 74}, "Huang_Rhys_factor": {"HSE06": 2.4, "DD-r²SCAN": 2.5, "HISS": 2.9, "r²SCAN": 1.7}}], "electron_capture": {"reaction": "Cl_C(-1) + e⁻ → Cl_C(-2)", "centre": "repulsive", "energy_released_eV": {"HSE06": 0.06, "DD-r²SCAN": 0.13, "HISS": 0.19, "r²SCAN": -0.27}, "barrier_on_the_curves_eV": {"HSE06": 0.02, "DD-r²SCAN": 0.01, "HISS": 0.0}, "Marcus's_barrier_eV": {"HSE06": 0.02, "DD-r²SCAN": 0.0, "HISS": 0.0, "r²SCAN": 0.3}, "absorbed_light_that_frees_the_carrier_eV": {"HSE06": 0.24, "DD-r²SCAN": 0.31, "HISS": 0.39}, "direct_multiphonon_cross_section_at_300_K_cm²": {"HSE06": 3.9e-19, "DD-r²SCAN": 7.1e-19, "HISS": 8.4e-19, "r²SCAN": 4e-24}, "its_range_among_the_hybrids_in_decades": 0.3, "in_HSE06": {"coupling_eV_per_u½Å": 0.051, "coupling_taken_at": "Cl_C(-2)", "Sommerfeld_factor_at_300_K": 0.00065, "coefficient_at_300_K_cm³_per_s": 6.6e-12, "cross_section_cm²": {"150 K": 4.5e-20, "450 K": 9.9e-19}, "its_activation_energy_near_300_K_eV": 0.07}}, "hole_capture": {"reaction": "Cl_C(-2) + h⁺ → Cl_C(-1)", "centre": "attractive", "energy_released_eV": {"HSE06": 5.23, "DD-r²SCAN": 5.46, "HISS": 5.83, "r²SCAN": 4.62}, "barrier_on_the_curves_eV": {"HSE06": "over 2.5", "DD-r²SCAN": "over 2.5", "HISS": "over 2.5", "r²SCAN": "over 2.5"}, "Marcus's_barrier_eV": {"HSE06": "over 2.5", "DD-r²SCAN": "over 2.5", "HISS": "over 2.5", "r²SCAN": "over 2.5"}, "emitted_light_eV": {"HSE06": 5.05, "DD-r²SCAN": 5.28, "HISS": 5.63}, "its_width_at_0_K_eV": {"HSE06": 0.26, "DD-r²SCAN": 0.26, "HISS": 0.27}, "doubts_on_the_cross_section": "In HSE06 the capture releases over three times its relaxation energy, where one vibration gives far too little, and other routes usually take over. An attractive centre often captures much faster through its hydrogen-like states.", "direct_multiphonon_cross_section_at_300_K_cm²": {"HSE06": "under 1e-24", "DD-r²SCAN": "under 1e-24", "HISS": "under 1e-24", "r²SCAN": "under 1e-24"}, "in_HSE06": {"coupling_eV_per_u½Å": 0.15, "coupling_taken_at": "Cl_C(-2)", "Sommerfeld_factor_at_300_K": 32.0}}, "agreement_between_methods": {"the_level_lies": {"in the gap's upper half": "HSE06, DD-r²SCAN and HISS", "outside the gap": "r²SCAN"}, "the_lower_barrier_on_the_curves_is": {"the electron's": "HSE06, DD-r²SCAN, HISS and r²SCAN"}, "the_electron's_capture_is": {"not inverted": "HSE06, DD-r²SCAN, HISS and r²SCAN"}, "the_hole's_capture_is": {"inverted": "HSE06, DD-r²SCAN, HISS and r²SCAN"}, "range_of_λ_among_the_hybrids_as_percent_of_its_mean": 18}, "atoms_in_HSE06": {"orbital_that_takes_the_carrier": "By Löwdin's projections at x = 0.5 and one k-point, which can make like atoms differ, it has 49% on C4 (mostly p) and 15% on Cl1 (mostly p), and 5% on the half of the atoms that is furthest from the defect.", "bonds_and_near_distances_that_change_most_Å_from_-1_to_-2": ["C4–Cl1 2.082 → 2.207", "C6–C4 1.484 → 1.453", "C7–C4 1.484 → 1.453", "C5–C4 1.486 → 1.469", "C3–Cl1 2.082 → 2.066", "C7–C8 1.539 → 1.529"], "columns": "atom | place at x = 0, in Å from the defect's middle | move to x = 1, in Å | moments at x = 0 and 1, in μB", "nearest_atoms": ["Cl1 | 0.00 0.00 0.00 | 0.05 -0.03 0.03 | 0.39 0.21", "C1 | 0.59 -1.15 -1.15 | 0.02 -0.01 0.01 | 0.03 0.01", "C2 | 0.59 1.15 1.15 | 0.02 -0.01 0.01 | 0.03 0.01", "C3 | -1.47 -1.04 1.04 | 0.01 0.01 -0.01 | 0.42 0.39", "C4 | -1.47 1.04 -1.04 | -0.05 0.03 -0.03 | 0.42 0.01", "C5 | -0.43 1.80 -1.80 | -0.03 -0.01 0.01 | 0.03 0.00", "C6 | -2.21 0.00 -1.80 | -0.01 0.02 0.00 | 0.03 0.00", "C7 | -2.21 1.80 0.00 | -0.01 0.00 -0.02 | 0.03 0.00", "C8 | -3.11 2.69 -0.88 | -0.01 0.01 0.01 | 0.03 0.00"]}, "curves_in_HSE06": {"columns": "x | Q in u½Å | the cell's energy in eV above its own minimum, of Cl_C(-1) | of Cl_C(-2). Brackets mark a point that the curve leaves out, as one charge's electrons are changing their state there or before it, and a dash one that wasn't obtained.", "points": ["-3.73 | -1.99 | 2.539 | –", "-2.71 | -1.44 | 1.389 | –", "-1.78 | -0.95 | 0.605 | –", "-0.88 | -0.47 | 0.144 | (0.306)", "0.00 | 0.00 | 0.000 | (0.181)", "0.25 | 0.13 | 0.011 | 0.107", "0.50 | 0.27 | 0.045 | 0.049", "0.75 | 0.40 | 0.101 | 0.012", "1.00 | 0.53 | 0.178 | 0.000", "1.85 | 0.98 | 0.597 | 0.141", "2.75 | 1.47 | 1.296 | 0.595", "3.69 | 1.97 | 2.301 | 1.393", "4.70 | 2.51 | 3.676 | 2.592"]}, "host_crystal": {"primitive_cell_Å": ["0.0000 1.7799 -1.7799", "-1.7799 -1.7799 0.0000", "0.0000 1.7799 1.7799"], "supercell_matrix": [[-3, 0, 3], [-3, 0, -3], [-3, -6, -3]], "nearest_image_Å": 10.7, "means_over_directions_in_r²SCAN": {"optical_permittivity": 5.78, "static_permittivity": 5.78}, "masses_of_one_band_and_valley_in_HSE06": {"electron": {"density_of_states": 0.48, "harmonic_mean": 0.37}, "hole": {"density_of_states": 0.61, "harmonic_mean": 0.33}}}, "notes_on_the_results": {"notes_with_values_in_HSE06_unless_they_name_another_method": ["In HSE06 and r²SCAN the carrier changes its orbital on the defect between the minima. The curves keep to one orbital, so barriers beyond that change are less sure.", "In r²SCAN the level lies outside the gap, so one of the two charges would give up its carrier to a band."]}, "run_times": ["HSE06 relaxation and search for lower electronic states in our DFT code, 3 runs (216 atoms): 27 to 42 s each on one H100.", "HSE06 in our DFT code: both charges' relaxations, the points of both curves, and the searches for lower electronic states (216 atoms): 220 s on one H100.", "HSE06 relaxation of the perfect supercell, and band edges in the primitive cell, in our DFT code (216 atoms): 9 s on one H200.", "HSE06 electron–phonon couplings with the band edges in our DFT code (216 atoms): 133 s on one H100.", "DD-r²SCAN in our DFT code: both charges' relaxations, the points of both curves, and the searches for lower electronic states (216 atoms): 277 s on one H100.", "DD-r²SCAN relaxation of the perfect supercell, and band edges in the primitive cell, in our DFT code (216 atoms): 15 s on one H200.", "HISS in our DFT code: both charges' relaxations, the points of both curves, and the searches for lower electronic states (216 atoms): 256 s on one H100.", "HISS relaxation of the perfect supercell, and band edges in the primitive cell, in our DFT code (216 atoms): 27 s on one H200.", "r²SCAN in our DFT code: both charges' relaxations, the points of both curves, and the searches for lower electronic states (216 atoms): 1,397 s on 32 vCPUs (AMD EPYC 9755).", "r²SCAN relaxation of the perfect supercell, and band edges in the primitive cell, in our DFT code (216 atoms): 27 s on 32 vCPUs (Intel Xeon)."]}